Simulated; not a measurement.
{"formula": "Sb", "space_group": "Pmma", "property": "plasma frequency and Fermi velocity", "method": {"name": "r²SCAN+rVV10", "program": "The DFT code and BoltzTraP2 26.3.1", "known_error": "In our tests on 28 metals, its plasma frequencies missed the measured ones by 13% in the median and were mostly too high, most of all in the magnets Fe and FeSn, at 1.7 and 2.6 times the measured."}, "notes": ["BoltzTraP2 interpolated the bands from 1331 irreducible k-points. The sums over the Fermi surface are at 300 K, without spin–orbit coupling. The plasma frequency is Drude's, unscreened. All electrons are taken to have one mean free path λ, which isn't calculated. Correlations that make electrons heavier are left out."], "caution": "The crystal's structure or ground state is in some doubt; see the notes after the results.", "values": {"plasma_frequency_eV": 6.49, "rms_fermi_velocity_1e5_m_per_s": 12.0, "resistivity_times_mean_free_path_1e-16_ohm_m2": 15.5, "lowest_plasma_frequency_eV": 3.58, "highest_plasma_frequency_eV": 9.7, "resistivity_times_mean_free_path_along_best_axis_1e-16_ohm_m2": 7.84, "resistivity_times_mean_free_path_along_worst_axis_1e-16_ohm_m2": 35.9}, "structure": {"cell": {"a": 4.326, "b": 9.251, "c": 4.473}, "sites": [["Sb", "2e", 0.25, 0, 0.2196], ["Sb", "4k", 0.25, 0.3302, 0.2781]], "relaxed_in": "r²SCAN+rVV10", "starting_structure": "a calculated one from the Alexandria database"}, "ground_state": {"method": "r²SCAN+rVV10", "program": "dft", "energy_above_hull_meV_per_atom": 39, "magnetic_order": "none"}, "notes_on_the_results": {"notes": ["The plasma frequency is 9.70 eV along b, 4.41 along a and 3.58 along c, with a root mean square of 6.49. On their own k-mesh, these sums have 0.34 states per eV and atom at the Fermi level.", "The resistivity times λ is 7.84 × 10⁻¹⁶ Ω m² along b, 25.9 along a and 35.9 along c, with a harmonic mean of 15.5.", "The remaining notes are on the crystal's structure and ground state.", "The crystal's relaxation began in space group Pmmn with 12 atoms in the primitive cell, and ended within 0.03 Å of the higher symmetry of space group Pmma.", "Another structure of this formula, a measured one (COD 9009655) in space group R-3m, whose strongest bonds, judged by their lengths, form layers, lies 38 meV per atom below the crystal."]}, "run_times": {"this_property": ["r²SCAN+rVV10 single point with band energies (6 atoms, 252 k-points, bands at 90 k-points): 16 s on 4 vCPUs (AMD EPYC).", "r²SCAN+rVV10 single point with band energies, 6 runs (6 atoms, 252 k-points): from 7 s (bands at 198 k-points) to 20 s (bands at 1,331 k-points) on 16 vCPUs (AMD EPYC), summing to 63 s.", "BoltzTraP2, band interpolation and Boltzmann transport, 4 runs (6 atoms): from 9 s (5 bands, 90 irreducible k-points) to 19 s (6 bands, 1,331 irreducible k-points) on 4 vCPUs (AMD EPYC), summing to 50 s.", "Together these used 21 vCPU-minutes."]}}